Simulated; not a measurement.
{"formula": "CaY2Si2", "space_group": "P4/mbm", "property": "relaxed structure and formation energy", "method": {"name": "r²SCAN", "program": "dft", "known_error": "On alloys and other crystals with few anions or none in our tests, it missed measured formation enthalpies by 0.05 eV per atom and volumes by 1.5% on average. Its competing phases and elements may have used any of our builds. Put on one zero, their energies agreed within 0.13 meV per atom in nine of ten, but about one magnetic run in fifty ended in another state."}, "notes": ["A learned potential took the relaxation's first steps, and DFT finished it. No distortion of lower symmetry was looked for, except any that an order of spins or orbitals brings, so the crystal may be unstable against one.", "The hull is built from a list of measured and predicted phases of these elements, in the same method. Most of those were relaxed by a learned potential and then loosely by DFT, which in a few left the potential's cell as it was.", "In our tests the cohesive energies of 22 transition metals missed by 0.4 eV per atom on average, and a compound carries its elements' errors in proportion.", "The states at the Fermi level are averaged over about 0.1 eV.", "The formation energy is relative to fcc Ca, hcp Y (ferromagnetic in r²SCAN, unlike the real metal; the moments lower that metal by about 40 meV per Y atom) and diamond Si.", "Our list of phases has no other structure of this formula, so none was compared."], "structure": {"cell": {"a": 7.522, "c": 4.273}, "sites": [["Ca", "2a", 0, 0, 0], ["Y", "4h", 0.1774, 0.6774, 0.5], ["Si", "4g", 0.3868, 0.8868, 0]], "relaxed_in": "r²SCAN", "before_relaxation": {"source": "a guess, made by putting other elements into another crystal's structure, and relaxing or resizing it with learned potentials", "space_group": "P4/mbm", "cell": {"a": 7.552, "c": 4.257}, "sites": [["Ca", "2a", 0, 0, 0], ["Y", "4h", 0.1766, 0.6766, 0.5], ["Si", "4g", 0.3869, 0.8869, 0]]}}, "values": {"formation_energy_eV_per_atom": -0.716, "energy_above_hull_meV_per_atom": 31, "cohesive_energy_eV_per_atom": 4.65, "band_gap_eV": 0.0, "states_at_fermi_level_per_eV_per_atom": 0.34, "unenhanced_sommerfeld_coefficient_mJ_per_K2_per_mol_of_atoms": 0.81, "density_g_per_cm3": 3.76, "volume_Å3_per_atom": 24.18, "magnetic_order": "none", "dimensions_of_bonding": 3, "is_polar": false, "nearest_neighbours_Å": {"Si–Si": 2.41, "Ca–Si": 3.03, "Y–Si": 3.09}, "neighbours": {"Ca": "4 Si at 3.03 Å and 8 Y at 3.50 Å", "Y": "6 Si at 3.09 Å and 4 Ca at 3.50 Å", "Si": "1 Si at 2.41 Å, 2 Ca at 3.03 Å and 6 Y at 3.09 Å"}, "shortest_distances_of_other_pairs_Å": {"Y–Y": 3.78}, "lowest_mixture_of_other_formulas": [{"formula": "Y5Si3", "space_group": "P6_3/mcm", "share_of_atoms": 0.4, "formation_energy_eV_per_atom": -0.784, "structure_is_from": "the Materials Project"}, {"formula": "Ca2Si", "space_group": "Pnma", "share_of_atoms": 0.3, "formation_energy_eV_per_atom": -0.544, "structure_is_from": "the Materials Project"}, {"formula": "YSi", "space_group": "Cmcm", "share_of_atoms": 0.3, "formation_energy_eV_per_atom": -0.9, "structure_is_from": "the Materials Project"}], "energy_above_that_mixture_meV_per_atom": 31}, "notes_on_the_results": {"notes": ["The relaxed crystal is itself among the listed phases, one built by analogy with a form of Y₂MgSi₂.", "No lower state came from starting with parallel spins."]}, "run_times": {"relaxation_and_ground_state": ["The learned potential PET-MAD, first guess at the structure, which DFT may not use (10 atoms): 12 s on 4 vCPUs (AMD EPYC).", "r²SCAN single point, 5 runs (10 atoms): from 9 s (128 k-points, light settings) to 15 s (350 k-points) on 4 vCPUs (AMD EPYC), summing to 61 s.", "r²SCAN relaxation (10 atoms, 160 k-points, 5 steps): 7 s on 16 vCPUs (AMD EPYC).", "r²SCAN single point with band energies (10 atoms, 180 k-points, bands at 118 k-points): 7 s on 16 vCPUs (AMD EPYC).", "Together these used 8.6 vCPU-minutes."]}}